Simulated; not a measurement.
{"formula": "Sr5Pb4", "space_group": "Pnma", "property": "band gap", "method": {"name": "HSE06, without phonons or spin–orbit coupling", "program": "dft", "known_error": "In our tests HSE06 closed several narrow gaps, of up to 0.3 eV, and an optical one of 0.75 eV. A zero can also be false where the real crystal has a lower symmetry."}, "caution": "The crystal's structure or ground state is in some doubt; see the notes after the results.", "structure": {"cell": {"a": 8.539, "b": 17.548, "c": 9.039}, "sites": [["Sr", "4c", 0.1515, 0.25, 0.0066], ["Sr", "8d", -0.0156, 0.0954, 0.3179], ["Sr", "8d", 0.1783, 0.621, 0.1704], ["Pb", "4c", 0.0249, 0.25, 0.608], ["Pb", "4c", 0.2679, 0.25, 0.3648], ["Pb", "8d", 0.1607, 0.0415, 0.9732]], "relaxed_in": "r²SCAN", "starting_structure": "a calculated one from the Materials Project"}, "values": {"band_gap_eV": 0.0}, "ground_state": {"method": "r²SCAN", "program": "dft", "energy_above_hull_meV_per_atom": 29, "band_gap_eV": 0.0, "band_gap_with_spin_orbit_eV": 0.0, "magnetic_order": "ferromagnetic", "kind_of_order_is_decided_in_this_method": false}, "notes_on_the_results": {"notes": ["Neither spin has a gap at the Fermi level in HSE06.", "The remaining notes are on the crystal's structure and ground state.", "The magnetic order is undecided, since a rougher run with opposed spins, which are slight within the atomic spheres, ended near or below parallel spins and wasn't followed up. DFT often gives a metal weak moments that the real one lacks, so this one's may not be real.", "Spin–orbit coupling takes the ground state's density of states at the Fermi level from 0.70 to 0.85 per eV per atom. So large a change may come from a sharp peak, and is then unreliable."]}, "run_times": {"this_property": ["HSE06 single point with band energies (36 atoms, 4 k-points, bands at 12 k-points, spin-polarised): 3.8 min on 32 vCPUs (Intel Xeon)."]}}